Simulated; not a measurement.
{"material": "amorphous Sb₄₀Ge₂₉Te₃₁", "family": "selector and phase-change alloys", "design": {"base": "Ge", "second": "Sb", "second_percent": 40, "third": "Te", "third_percent": 31, "fourth": null, "fourth_percent": 0}, "nominal_atomic_percent": {"Ge": 29.0, "Sb": 40.0, "Te": 31.0}, "method": "One cell of this glass, which learned potentials quenched from the melt and DFT then relaxed. One cell's values scatter about the glass's. The melts were cooled under a load, which was chosen to bring six trial glasses near their measured densities. So fast a quench leaves more disorder than a real glass has, and the composition may really crystallise or unmix. VASP then calculated the cells in r²SCAN+rVV10 at one k-point, without spin. A cell counts as relaxed if no force is over 0.15 eV/Å. A learned potential proposes how the ions follow a strain or a field, and directions in which it slides are pinned. That can leave one cell's modulus a fifth too high. The moduli are Voigt's averages, an upper bound. Neighbours are counted within 0.4 Å of the sum of their covalent radii but not across four-membered rings, and their means are over the atoms. The mean bond length averages each kind of bond's median. The formation energy is from the elements' crystals and molecules, whose runs had their own cutoff and k-meshes, with no correction. The electrons' responses are plain r²SCAN's. The spectrum is of independent electrons on a finer mesh, with the empty bands raised by HSE06's shift. Tauc's line is fitted where α is 100,000 to 400,000 per cm. The index is at 1550 nm, from that spectrum alone. The index leaves out the defects' absorption, below the Tauc gap or under 0.25 eV in r²SCAN. A nearly gapless cell's index can be a fifth from the others'.", "check_against_measurements": {"summary": "Against measurements on chalcogenide films and glasses, this method's mean error, and its root-mean-square error in a change, were: density 3% low and 4% (32 cases, and 1 with no value); Young's modulus 14% low and 20% (32 cases); index 7% high and 11% (18 cases); dielectric constant κ 4% high and 24% (8 cases, and 2 with no value); Tauc gap 22% low and 29% (27 cases). Over amorphous materials of all sorts, they were 1% high and 2% for 50 bond lengths, and 1% high and 13% for 53 coordination numbers. Between like materials the Tauc gap did no better than predicting no change. There were too few cases to judge dielectric constant κ. No formation energy or thermal conductivity was compared.", "properties": {"density": {"bar": "met", "least_change_taken_as_resolved": "10%"}, "Young's modulus": {"bar": "missed, with an error in a change of 20%, against a bar of 13% and 44% for predicting no change", "least_change_taken_as_resolved": "22%"}, "refractive index": {"bar": "missed, with an error in a change of 11%, against a bar of 3.5% and 22% for predicting no change", "least_change_taken_as_resolved": "13%"}, "mean bond length": {"bar": "missed, with an error in a change of 2.7% among films, against a bar of 2% and 22% for predicting no change", "least_change_taken_as_resolved": "4%"}, "mean coordination number": {"bar": "missed, with an error in a change of 13% (15% among films), against a bar of 10% and 69% for predicting no change", "least_change_taken_as_resolved": "17%"}}, "failed": {"Tauc gap, between like materials": "an error in a change of 29%, against a bar of 9% and 24% for predicting no change"}}, "atoms_in_the_cell": {"Ge": 29, "Sb": 40, "Te": 31}, "density_g_per_cm3": 5.884, "youngs_modulus_gpa": 35.397, "mean_coordination": 3.08, "mean_bond_length_angstrom": 2.766, "formation_energy_ev_per_atom": 0.086, "refractive_index": 5.859, "bulk_modulus_gpa": 25.305, "shear_modulus_gpa": 13.97, "hse06_gap_between_levels_at_gamma_ev": 0.309, "failures": ["It gave no response to a field. Its gap in r²SCAN is under 0.25 eV, which is too narrow for a finite field."], "structure_from_the_learned_potential": {"cubic_cell_side_angstrom": 14.464, "positions_angstrom": {"Ge": [[4.516, 7.697, 11.749], [10.819, 0.116, 10.442], [1.469, 12.731, 11.622], [11.639, 6.523, 12.997], [6.151, 4.185, 10.175], [7.375, 11.783, 13.097], [12.85, 0.346, 13.792], [12.798, 10.019, 0.565], [12.492, 8.854, 12.864], [5.223, 7.038, 0.914], [9.461, 6.162, 4.782], [1.709, 10.613, 12.838], [12.13, 8.885, 6.266], [14.193, 5.344, 6.39], [10.519, 13.899, 0.124], [4.714, 7.188, 6.51], [3.211, 6.384, 8.354], [6.936, 1.332, 0.744], [3.095, 11.1, 6.142], [10.275, 0.605, 6.192], [12.556, 8.591, 2.601], [9.153, 1.765, 9.632], [10.202, 8.174, 3.226], [5.393, 11.808, 11.662], [4.113, 9.966, 12.886], [6.122, 9.599, 4.131], [7.89, 0.113, 6.34], [7.17, 1.108, 12.735], [10.983, 11.633, 1.035]], "Sb": [[11.205, 1.09, 3.703], [0.933, 2.173, 11.256], [9.822, 9.333, 9.41], [13.795, 4.924, 12.78], [10.057, 3.629, 1.106], [2.056, 3.824, 0.407], [2.999, 5.842, 2.258], [7.482, 11.998, 6.035], [0.994, 4.293, 4.162], [4.988, 12.58, 7.408], [7.359, 4.139, 6.229], [0.512, 0.355, 2.565], [4.73, 14.426, 12.368], [8.524, 9.419, 13.534], [3.594, 1.52, 10.23], [4.092, 1.023, 5.54], [5.063, 5.212, 4.766], [8.628, 11.938, 8.753], [5.499, 2.712, 8.092], [9.79, 6.432, 0.455], [13.432, 5.982, 10.077], [14.146, 0.353, 9.32], [13.87, 12.572, 5.598], [8.927, 10.177, 1.88], [8.22, 3.346, 11.648], [6.729, 12.329, 1.168], [7.165, 5.735, 13.723], [2.347, 13.593, 9.191], [6.723, 1.738, 4.616], [10.654, 10.525, 11.932], [4.965, 13.32, 3.858], [0.267, 8.892, 11.412], [9.048, 13.716, 12.383], [3.798, 5.026, 11.128], [6.062, 10.642, 9.307], [1.278, 7.892, 1.285], [7.02, 0.414, 8.834], [4.628, 0.01, 1.188], [8.727, 14.391, 2.08], [1.487, 6.855, 13.069]], "Te": [[4.78, 9.72, 0.932], [12.508, 9.805, 8.649], [2.313, 12.22, 3.876], [0.523, 11.45, 0.561], [13.511, 6.269, 1.93], [10.117, 10.032, 5.173], [14.024, 3.726, 8.509], [3.389, 8.815, 9.671], [14.081, 1.127, 5.141], [6.933, 8.573, 6.537], [10.634, 6.016, 10.625], [11.829, 2.069, 12.056], [1.007, 11.052, 7.701], [7.183, 7.766, 11.226], [11.581, 6.342, 6.625], [4.516, 3.612, 13.532], [2.819, 3.919, 6.301], [6.775, 7.142, 3.078], [13.406, 12.678, 11.016], [7.225, 3.834, 1.623], [2.851, 2.161, 2.741], [14.113, 9.368, 4.596], [1.376, 0.291, 13.345], [10.304, 2.865, 7.548], [13.365, 2.283, 1.174], [0.96, 7.409, 7.413], [12.29, 12.903, 3.021], [11.003, 4.214, 3.69], [11.565, 13.066, 7.312], [7.194, 6.066, 8.772], [3.49, 8.824, 4.797]]}}, "structure_relaxed_by_dft": {"cubic_cell_side_angstrom": 14.558, "positions_angstrom": {"Ge": [[4.456, 7.666, 11.998], [10.989, 0.274, 10.512], [1.437, 12.844, 11.43], [11.75, 6.639, 13.042], [6.205, 4.18, 10.217], [7.327, 12.021, 13.241], [12.992, 0.209, 13.971], [12.922, 10.136, 0.509], [12.552, 8.987, 12.897], [5.234, 7.157, 0.847], [9.48, 6.001, 4.726], [1.765, 10.748, 12.762], [11.981, 8.927, 6.291], [14.166, 5.455, 6.311], [10.575, 14.052, 0.147], [4.735, 7.133, 6.673], [3.121, 6.285, 8.48], [7.025, 1.389, 0.76], [3.191, 11.154, 6.244], [10.422, 0.437, 6.187], [12.558, 8.721, 2.579], [9.277, 1.886, 9.679], [10.188, 8.162, 3.169], [5.306, 12.086, 11.824], [4.166, 10.079, 12.943], [5.996, 9.617, 4.309], [7.989, 0.13, 6.347], [7.356, 1.205, 12.822], [11.078, 11.743, 0.942]], "Sb": [[11.477, 0.971, 3.737], [0.372, 2.099, 11.248], [9.804, 9.347, 9.443], [13.961, 5.099, 13.077], [10.099, 3.686, 1.137], [2.126, 3.718, 0.403], [3.043, 5.789, 2.21], [7.473, 12.054, 6.23], [1.156, 4.272, 4.087], [5.028, 12.64, 7.637], [7.505, 4.214, 6.198], [0.66, 0.328, 2.599], [4.738, 0.4, 12.436], [8.535, 9.644, 13.605], [3.484, 1.803, 10.139], [4.189, 1.007, 5.587], [5.173, 5.293, 4.775], [8.658, 11.991, 8.925], [5.504, 2.681, 8.141], [9.855, 6.485, 0.393], [13.761, 5.962, 10.2], [13.815, 0.284, 9.249], [13.942, 12.461, 5.601], [9.033, 10.313, 1.851], [8.307, 3.5, 11.731], [6.769, 12.442, 1.281], [7.279, 5.762, 13.715], [2.089, 13.93, 9.0], [6.853, 1.813, 4.647], [10.646, 10.614, 11.928], [4.989, 13.409, 3.878], [0.266, 8.962, 11.486], [9.175, 13.79, 12.448], [3.754, 4.67, 11.202], [6.082, 10.733, 9.597], [1.382, 7.995, 1.392], [7.171, 0.47, 8.859], [4.731, 14.554, 1.115], [8.772, 14.466, 2.11], [1.533, 7.034, 13.218]], "Te": [[4.579, 9.795, 0.974], [12.519, 9.721, 8.696], [2.423, 12.219, 3.89], [0.546, 11.586, 0.37], [13.676, 6.392, 2.081], [9.929, 10.019, 5.162], [14.326, 3.805, 8.474], [3.453, 8.722, 9.784], [14.127, 1.107, 5.13], [6.946, 8.525, 6.619], [10.932, 5.96, 10.63], [12.045, 2.095, 12.259], [1.094, 11.238, 7.839], [7.262, 7.78, 11.439], [11.478, 6.373, 6.666], [4.636, 3.524, 13.697], [2.893, 4.011, 6.313], [6.737, 7.286, 3.045], [13.378, 12.704, 11.076], [7.326, 3.898, 1.725], [2.931, 2.157, 2.821], [14.064, 9.465, 4.702], [1.425, 0.31, 13.177], [10.589, 2.717, 7.545], [13.596, 2.223, 1.193], [0.879, 7.468, 7.54], [12.497, 12.86, 2.996], [11.179, 4.16, 3.702], [11.606, 12.898, 7.304], [7.294, 6.17, 8.983], [3.394, 8.762, 5.019]]}}, "run_times": ["melt and quench on a learned NEP in LAMMPS, and an anneal on PET-MAD-S 1.6, 6 runs (100 atoms): 920 to 1,494 s each on 4 vCPUs (AMD EPYC).", "r²SCAN+rVV10 relaxation in VASP, 6 runs (100 atoms): 483 to 2,558 s each on 16 vCPUs (AMD EPYC).", "a step, with no result, 4 runs: 66 to 107 s each on 16 vCPUs (AMD EPYC, Intel Xeon).", "r²SCAN+rVV10 elastic constants in VASP, 6 runs (100 atoms): 1,117 to 1,472 s each on 16 vCPUs (AMD EPYC).", "HSE06 levels in VASP, 4 runs (100 atoms): 174 to 282 s each on 16 vCPUs (AMD EPYC).", "r²SCAN optical spectrum in VASP, 4 runs (100 atoms): 480 to 591 s each on 16 vCPUs (AMD EPYC, Intel Xeon)."]}